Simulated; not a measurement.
{"material": "Pm-3m LaSn₃(100) on R-3m PtCoO₂(0001)", "family": "joints between two conductors", "design": {"substrate": "PtCoO2", "film": "LaSn3", "fit": 1}, "method": "One abrupt interface between two stoichiometric slabs in vacuum, at 0 K, with the film strained to the substrate. Indices are on the axes of each space group's standard setting. Each crystal was relaxed beforehand in r²SCAN+rVV10 in VASP. The learned potential PET-MAD ranked its faces and endings, and with D3 chose the arrangement, and but for magnetic metals and some other magnets set the film's thinning and inner displacements and each slab's far face, which DFT holds as they are. r²SCAN+rVV10 in our DFT code (PAW, 480 eV, dipole correction) relaxed up to 6 Å on each side of the interface, and the same atoms of each slab alone, for up to three pairs of endings. The values are those of the pair with the highest work of separation less the cost of its two cuts, which is the potential's less what the bare slabs gain in DFT.", "check_against_measurements": {"summary": "The works were compared with published values for 30 pairs. The 6 pairs of solid elements, whose values rest on estimated surface energies, were 0.27 J/m² off (root mean square), but the 24 of a metal on a carbide, nitride or boride, mostly measured as liquid drops and then raised by 28% (the median by which the solid metals' calculated surface energies exceed their liquids' measured surface tensions), were 1.3 J/m² too high on average, and their differences hardly beat predicting none (1.15 against 1.26 J/m²). The work functions of 41 faces, nearly all of elements, were 0.31 eV off, and 0.11 eV too low on average. Works between other compounds, and the distance, are unchecked. About a fifth of the library was added after this comparison: most of its magnets, ordered alloys and semimetals, every crystal of over 24 atoms, and those with Pr, Nd or a noble gas.", "properties": {"work of separation": {"bar": "missed, with an error in a change of 1.18 J/m², against a bar of 0.45 and 1.44 for predicting no change", "least_change_taken_as_resolved": "1.45 J/m²"}, "contact potential": {"bar": "missed, with an error in a change of 0.41 eV, against a bar of 0.30 and 0.82 for predicting no change", "least_change_taken_as_resolved": "0.45 eV"}}}, "warnings": ["Nothing tests how far the two crystals would react in time, or whether this interface could be grown. Other faces, endings or oxygen contents can give very different values."], "substrate": {"formula": "PtCoO2", "space_group": "R-3m", "lattice_lengths_A": [2.815, 2.815, 17.819], "face": "(0001)", "cells_in_the_ending": 1, "outer_planes_before_relaxing": "Pt, O at 2.0 Å, Co at 3.0 Å", "on_the_relaxed_bare_face": "each element's outermost atom lies at a depth of 0.0 Å for Pt, 2.0 Å for O and 3.0 Å for Co", "bare_work_function_eV": 5.24}, "film": {"formula": "LaSn3", "space_group": "Pm-3m", "lattice_lengths_A": [4.781, 4.781, 4.781], "face": "(100)", "cells_in_the_ending": 1, "outer_planes_before_relaxing": "LaSn, Sn₂ at 2.4 Å", "on_the_relaxed_bare_face": "each element's outermost atom lies at a depth of 0.0 Å for Sn and 0.2 Å for La", "note": "The lattice lengths are the unstrained crystal's, and the bare levels the strained film's.", "bare_work_function_eV": 3.39}, "fit": "3 cells of LaSn₃(100) on 10 of PtCoO₂(0001), with [010] along [10-10], in 68.6 Å² and 116 atoms; the film is strained by +2.0% and −1.9% in the plane and +0.1% along its normal", "values": {"work_of_separation_J_per_m2": 4.58, "shortest_distance_across_A": 2.56, "contact_potential_eV": -1.86}, "standard_errors": {"work_of_separation_J_per_m2": 0.01, "contact_potential_eV": 0.57, "shortest_distance_across_A": 0.01}, "definitions": {"work_of_separation_J_per_m2": "The energy to part the interface into two relaxed slabs, with the film still strained.", "shortest_distance_across_A": "The shortest distance between an atom of the substrate and one of the film.", "contact_potential_eV": "The film's work function less the substrate's, on the bare faces that join.", "standard_errors": "Rough allowances for tied endings, a field in a slab, charge in r²SCAN's bands or a semimetal's gap on the k-mesh. They aren't statistical, and leave out the method's own error."}, "search": ["the learned potential PET-MAD, with D3's dispersion, relaxed 32 placings of 4 pairs of endings, and has a work of separation of 4.09 J/m² for this one", "PtCoO₂ ends, before relaxing and in one cell of its face, in Pt, O at 2.0 Å, Co at 3.0 Å", "LaSn₃ ends, before relaxing and in one cell of its face, in LaSn, Sn₂ at 2.4 Å"], "other_endings": ["in the same DFT with LaSn₃ ending in Sn₂, LaSn at 2.4 Å, which ranks 0.01 J/m² behind: contact potential −0.72 eV and work of separation 4.57 J/m², with a bare work function of 4.52 eV for LaSn₃ and Sn–Pt nearest across (its joined cell's furthest atom, of Sn, moved 0.29 Å)", "in the same DFT with PtCoO₂ ending in O, Co at 1.0 Å, O at 1.9 Å, which ranks 0.76 J/m² behind: contact potential −4.50 eV and work of separation 3.84 J/m², with a bare work function of 7.89 eV for PtCoO₂ and La–O nearest across (its joined cell's furthest atom, of La, moved 0.72 Å)", "another pair of endings ties with the first, in this ranking or in the potential's alone, so its values could have come first"], "bonding": "shortest distance across 2.56 Å (Sn–Pt, the film's atom first); contacts within 1.17 times their covalent radii and 0.7 Å of both atoms' shortest: Sn–Pt 13.1 per nm² at 2.56–2.83 Å, La–Pt 11.7 per nm² at 2.68–3.28 Å", "structure": {"cell_A": [[0.0, 4.876, 0.0], [-14.077, 0.0, 0.0], [0.0, 0.0, 38.4]], "symbols": "O Co O Pt O Co O Pt O Co O Pt O Co O Pt O Co O Pt O Co O Pt O Co O Pt O Co O Pt O Co O Pt O Co O Pt O Co O Pt O Co O Pt O Co O Pt O Co O Pt O Co O Pt O Co O Pt O Co O Pt O Co O Pt O Co O Pt O Co O Pt Sn Sn La Sn Sn Sn La Sn Sn Sn La Sn Sn Sn La Sn Sn Sn La Sn Sn Sn La Sn Sn Sn La Sn Sn Sn La Sn Sn Sn La Sn", "substrate_atoms": 80, "positions_from_the_learned_potential_A": [[-9.85, 0.81, 7.01], [-11.26, 1.62, 7.88], [-12.67, 2.44, 8.88], [-12.67, 2.44, 10.85], [-12.67, 2.44, 12.85], [-9.86, 0.82, 13.82], [-11.26, 1.65, 14.77], [-11.27, 1.78, 16.96], [-11.26, 3.25, 7.01], [-12.67, 4.06, 7.88], [-14.08, 4.87, 8.88], [-0.0, 4.88, 10.85], [-14.08, 0.0, 12.85], [-11.26, 3.26, 13.81], [-12.68, 4.07, 14.76], [-12.64, 4.17, 16.97], [-7.04, 0.81, 7.01], [-8.44, 1.62, 7.88], [-9.85, 2.44, 8.88], [-9.85, 2.44, 10.85], [-9.86, 2.45, 12.85], [-7.04, 0.81, 13.82], [-8.45, 1.63, 14.76], [-8.35, 1.54, 17.01], [-8.44, 3.25, 7.01], [-9.85, 4.06, 7.88], [-11.26, 4.87, 8.88], [-11.26, 4.88, 10.85], [-11.26, 0.01, 12.85], [-8.45, 3.25, 13.81], [-9.84, 4.07, 14.76], [-9.9, 4.17, 16.97], [-4.22, 0.81, 7.01], [-5.63, 1.62, 7.88], [-7.04, 2.44, 8.88], [-7.04, 2.44, 10.85], [-7.04, 2.43, 12.85], [-4.23, 0.81, 13.79], [-5.62, 1.63, 14.75], [-5.6, 1.63, 16.94], [-5.63, 3.25, 7.01], [-7.04, 4.06, 7.88], [-8.44, 4.87, 8.88], [-8.45, 4.88, 10.85], [-8.45, 0.0, 12.85], [-5.63, 3.25, 13.8], [-7.04, 4.04, 14.76], [-7.03, 3.98, 16.96], [-1.41, 0.81, 7.01], [-2.81, 1.62, 7.88], [-4.22, 2.44, 8.88], [-4.22, 2.44, 10.85], [-4.22, 2.44, 12.84], [-1.41, 0.81, 13.82], [-2.83, 1.63, 14.75], [-2.86, 1.63, 16.94], [-2.81, 3.25, 7.01], [-4.22, 4.06, 7.88], [-5.63, 4.87, 8.88], [-5.63, 4.88, 10.85], [-5.64, 0.0, 12.84], [-2.82, 3.25, 13.8], [-4.22, 4.07, 14.71], [-4.23, 4.13, 16.95], [-12.67, 0.81, 7.01], [-14.08, 1.62, 7.88], [-1.41, 2.44, 8.88], [-1.41, 2.44, 10.85], [-1.4, 2.43, 12.85], [-12.67, 0.82, 13.82], [-14.07, 1.63, 14.76], [-0.11, 1.54, 17.0], [-14.07, 3.25, 7.01], [-1.41, 4.06, 7.88], [-2.81, 4.87, 8.88], [-2.82, 4.88, 10.85], [-2.81, 0.0, 12.84], [-0.0, 3.25, 13.81], [-1.41, 4.04, 14.76], [-1.42, 3.98, 16.96], [-1.88, 2.87, 31.39], [-4.23, 0.49, 31.38], [-4.23, 2.92, 28.74], [-1.88, 0.47, 29.26], [-1.89, 2.91, 26.49], [-4.23, 0.48, 26.49], [-4.23, 2.91, 24.1], [-1.89, 0.48, 24.1], [-1.88, 2.92, 21.74], [-4.23, 0.46, 21.71], [-4.23, 2.89, 19.33], [-1.78, 0.56, 19.06], [-11.26, 2.87, 31.39], [-13.61, 0.49, 31.38], [-13.62, 2.92, 28.74], [-11.27, 0.47, 29.26], [-11.27, 2.91, 26.49], [-13.62, 0.48, 26.49], [-13.62, 2.91, 24.1], [-11.27, 0.48, 24.1], [-11.27, 2.91, 21.77], [-13.61, 0.48, 21.72], [-13.57, 2.91, 19.34], [-11.27, 0.31, 19.06], [-6.57, 2.87, 31.39], [-8.92, 0.49, 31.38], [-8.93, 2.92, 28.74], [-6.58, 0.47, 29.26], [-6.58, 2.91, 26.49], [-8.92, 0.48, 26.49], [-8.92, 2.91, 24.1], [-6.58, 0.48, 24.1], [-6.58, 2.92, 21.74], [-8.93, 0.48, 21.72], [-8.97, 2.91, 19.34], [-6.69, 0.57, 19.06]], "relaxed_positions_A": [[-9.85, 0.81, 7.01], [-11.26, 1.62, 7.88], [-12.67, 2.44, 8.88], [-12.67, 2.44, 10.85], [-12.67, 2.44, 12.85], [-9.86, 0.82, 13.83], [-11.26, 1.66, 14.79], [-11.26, 1.77, 16.93], [-11.26, 3.25, 7.01], [-12.67, 4.06, 7.88], [-14.08, 4.87, 8.88], [-0.0, 4.88, 10.85], [-14.08, 0.0, 12.86], [-11.26, 3.26, 13.83], [-12.68, 4.07, 14.78], [-12.64, 4.16, 16.96], [-7.04, 0.81, 7.01], [-8.44, 1.62, 7.88], [-9.85, 2.44, 8.88], [-9.85, 2.44, 10.85], [-9.86, 2.44, 12.85], [-7.04, 0.81, 13.83], [-8.45, 1.63, 14.78], [-8.35, 1.55, 16.99], [-8.44, 3.25, 7.01], [-9.85, 4.06, 7.88], [-11.26, 4.87, 8.88], [-11.26, 4.88, 10.85], [-11.26, 0.01, 12.86], [-8.45, 3.25, 13.82], [-9.85, 4.07, 14.78], [-9.88, 4.16, 16.96], [-4.22, 0.81, 7.01], [-5.63, 1.62, 7.88], [-7.04, 2.44, 8.88], [-7.04, 2.44, 10.85], [-7.05, 2.43, 12.85], [-4.22, 0.81, 13.81], [-5.62, 1.63, 14.77], [-5.6, 1.63, 16.93], [-5.63, 3.25, 7.01], [-7.04, 4.06, 7.88], [-8.44, 4.87, 8.88], [-8.45, 4.88, 10.85], [-8.45, 0.0, 12.86], [-5.63, 3.25, 13.81], [-7.04, 4.04, 14.78], [-7.03, 3.99, 16.94], [-1.41, 0.81, 7.01], [-2.81, 1.62, 7.88], [-4.22, 2.44, 8.88], [-4.22, 2.44, 10.85], [-4.22, 2.44, 12.84], [-1.41, 0.81, 13.83], [-2.83, 1.63, 14.77], [-2.85, 1.63, 16.93], [-2.81, 3.25, 7.01], [-4.22, 4.06, 7.88], [-5.63, 4.87, 8.88], [-5.63, 4.88, 10.85], [-5.64, -0.0, 12.85], [-2.82, 3.25, 13.81], [-4.22, 4.06, 14.73], [-4.22, 4.15, 16.96], [-12.67, 0.81, 7.01], [-14.08, 1.62, 7.88], [-1.41, 2.44, 8.88], [-1.41, 2.44, 10.85], [-1.4, 2.43, 12.85], [-12.67, 0.82, 13.83], [-14.07, 1.63, 14.78], [-0.1, 1.55, 16.99], [-14.07, 3.25, 7.01], [-1.41, 4.06, 7.88], [-2.81, 4.87, 8.88], [-2.82, 4.88, 10.85], [-2.81, -0.0, 12.85], [0.0, 3.25, 13.82], [-1.41, 4.04, 14.78], [-1.42, 3.99, 16.94], [-1.88, 2.85, 31.44], [-4.23, 0.47, 31.43], [-4.23, 2.9, 28.79], [-1.88, 0.45, 29.31], [-1.88, 2.89, 26.54], [-4.23, 0.45, 26.54], [-4.23, 2.89, 24.15], [-1.88, 0.45, 24.15], [-1.89, 2.86, 21.75], [-4.23, 0.45, 21.73], [-4.23, 2.87, 19.31], [-1.77, 0.55, 19.05], [-11.26, 2.85, 31.44], [-13.61, 0.47, 31.43], [-13.62, 2.9, 28.79], [-11.27, 0.45, 29.31], [-11.27, 2.89, 26.54], [-13.61, 0.45, 26.54], [-13.61, 2.89, 24.15], [-11.27, 0.45, 24.15], [-11.27, 2.89, 21.79], [-13.61, 0.46, 21.74], [-13.57, 2.9, 19.36], [-11.27, 0.32, 19.04], [-6.57, 2.85, 31.44], [-8.92, 0.47, 31.43], [-8.92, 2.9, 28.79], [-6.57, 0.45, 29.31], [-6.58, 2.89, 26.54], [-8.92, 0.45, 26.54], [-8.92, 2.89, 24.15], [-6.58, 0.45, 24.15], [-6.57, 2.86, 21.75], [-8.93, 0.46, 21.74], [-8.97, 2.9, 19.36], [-6.69, 0.55, 19.05]], "largest_force_eV_per_A": 0.025}, "run_times": ["structure search with the learned potential PET-MAD and D3 (116 atoms): 188 s on 16 vCPUs (Intel Xeon).", "r²SCAN+rVV10 relaxation of a slab in our DFT code, 7 runs (36 to 116 atoms): 92 to 810 s each on 16 vCPUs (AMD EPYC, Intel Xeon).", "r²SCAN+rVV10 single point of a slab in our DFT code, 7 runs (36 to 116 atoms): 38 to 300 s each on 16 vCPUs (AMD EPYC, Intel Xeon)."]}